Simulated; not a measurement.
{"material": "amorphous Si₅₅N₄₅ at 2.652 g/cm³", "family": "covalent amorphous films", "design": {"base": "Si", "second": "N", "second_percent": 45, "third": null, "third_percent": 0, "fourth": null, "fourth_percent": 0, "packing": 94}, "nominal_atomic_percent": {"N": 45.0, "Si": 55.0}, "method": "One cell of this glass, which learned potentials quenched from the melt and DFT then relaxed. One cell's values scatter about the glass's. Springs hindered gas molecules from forming while it was hot, and where there is Si they also hinder any O from bonding to C or H. The density is an input. So fast a quench leaves far more dangling bonds than a real film has, and the composition may really crystallise or unmix. VASP then calculated the cells in r²SCAN+rVV10 at one k-point, without spin. A cell counts as relaxed if no force is over 0.15 eV/Å. A learned potential proposes how the ions follow a strain or a field, and directions in which it slides are pinned. That can leave one cell's modulus a fifth too high. The moduli are Voigt's averages, an upper bound. Neighbours are counted within 0.4 Å of the sum of their covalent radii but not across four-membered rings, and their means are over the atoms other than hydrogen. The mean bond length averages each kind of bond's median, and leaves out bonds to hydrogen. The formation energy is from the elements' crystals and molecules, whose runs had their own cutoff and k-meshes, with no correction. The electrons' responses are plain r²SCAN's. The spectrum is of independent electrons on a finer mesh, with the empty bands raised by HSE06's shift. The index is at 633 nm, from ε∞ in a finite field, with that spectrum's dispersion. A defect's absorption can pull a cell's index below √ε∞.", "check_against_measurements": {"summary": "Against measurements on deposited films, at their measured densities, this method's mean error, and its root-mean-square error in a change, were: Young's modulus 15% high and 31% (9 cases, and 4 with no value); index 31% high and 76% (10 cases, and 7 with no value); dielectric constant κ 4% low and 23% (13 cases, and 1 with no value). Over amorphous materials of all sorts, they were 1% high and 2% for 50 bond lengths, and 1% high and 13% for 53 coordination numbers. The index did no better than predicting no change. No formation energy or thermal conductivity was compared.", "properties": {"Young's modulus": {"bar": "missed, with an error in a change of 31%, against a bar of 22% and 143% for predicting no change", "least_change_taken_as_resolved": "37%"}, "dielectric constant κ": {"bar": "missed, with an error in a change of 23%, against a bar of 15% and 40% for predicting no change", "least_change_taken_as_resolved": "27%"}, "mean bond length": {"bar": "missed, with an error in a change of 2.7% among films, against a bar of 2% and 22% for predicting no change", "least_change_taken_as_resolved": "4%"}, "mean coordination number": {"bar": "missed, with an error in a change of 13% (15% among films), against a bar of 10% and 69% for predicting no change", "least_change_taken_as_resolved": "17%"}}, "failed": {"refractive index": "an error in a change of 76%, against a bar of 3.5% and 18% for predicting no change"}}, "atoms_in_the_cell": {"N": 46, "Si": 56}, "density_g_per_cm3": 2.652, "youngs_modulus_gpa": 184.112, "mean_coordination": 3.51, "mean_bond_length_angstrom": 1.899, "formation_energy_ev_per_atom": -0.757, "pressure_gpa": -2.758, "static_dielectric_constant": 11.406, "refractive_index": 2.794, "bulk_modulus_gpa": 115.607, "shear_modulus_gpa": 74.565, "electronic_dielectric_constant": 6.828, "hse06_gap_between_levels_at_gamma_ev": 0.951, "failures": [], "structure_from_the_learned_potential": {"cubic_cell_side_angstrom": 11.155, "positions_angstrom": {"N": [[5.915, 7.302, 9.221], [8.938, 7.918, 6.115], [10.708, 5.976, 7.979], [1.028, 1.209, 5.846], [8.801, 3.081, 4.219], [8.779, 5.073, 6.041], [5.214, 2.59, 9.762], [7.643, 4.894, 1.658], [9.802, 1.096, 7.146], [0.487, 7.381, 5.651], [6.99, 4.72, 8.74], [8.919, 10.278, 1.612], [7.042, 9.607, 7.631], [9.295, 2.229, 1.689], [0.209, 6.973, 10.471], [4.692, 4.98, 7.959], [1.03, 8.208, 8.251], [8.651, 7.735, 8.978], [7.192, 9.698, 10.363], [9.081, 5.504, 10.396], [6.804, 6.873, 6.78], [1.803, 10.88, 8.173], [2.231, 5.785, 6.994], [0.304, 2.608, 3.546], [10.136, 1.274, 9.905], [7.824, 3.024, 10.699], [9.984, 8.595, 3.763], [9.751, 6.769, 1.515], [9.829, 0.351, 4.147], [4.246, 9.362, 8.617], [0.916, 2.492, 8.327], [10.471, 5.688, 3.85], [6.583, 0.767, 0.463], [7.145, 0.996, 8.747], [10.928, 9.907, 6.301], [4.139, 5.601, 4.648], [7.881, 6.547, 3.855], [3.078, 6.765, 9.439], [9.487, 3.582, 8.433], [3.466, 1.725, 7.565], [5.415, 6.797, 2.45], [4.398, 8.381, 0.152], [2.482, 3.474, 5.177], [10.956, 3.895, 5.917], [7.169, 7.302, 0.434], [6.302, 9.479, 1.928]], "Si": [[10.582, 0.391, 5.851], [8.023, 6.52, 5.609], [2.812, 0.382, 2.311], [5.734, 7.988, 1.241], [5.317, 4.245, 4.22], [6.075, 1.804, 1.791], [10.47, 1.724, 0.41], [7.893, 8.134, 7.418], [5.687, 3.623, 8.409], [2.803, 9.267, 0.088], [6.676, 1.889, 7.217], [1.635, 7.719, 9.822], [1.652, 2.511, 2.357], [8.361, 4.18, 9.568], [5.285, 9.782, 7.263], [4.83, 9.08, 4.923], [4.394, 7.912, 9.628], [1.377, 9.667, 1.924], [9.994, 6.626, 9.413], [6.103, 6.026, 8.102], [10.338, 2.087, 8.389], [0.866, 6.838, 7.207], [3.071, 5.323, 8.445], [1.939, 3.347, 9.507], [6.707, 1.781, 10.22], [9.75, 4.417, 4.78], [4.126, 7.033, 3.611], [7.852, 3.197, 1.279], [6.312, 0.91, 3.839], [7.264, 2.696, 5.049], [10.012, 4.62, 7.192], [4.106, 0.359, 4.37], [9.492, 6.972, 3.199], [1.783, 1.294, 7.416], [0.903, 2.788, 5.196], [3.726, 1.774, 9.369], [9.825, 1.961, 3.337], [3.477, 2.764, 3.913], [0.21, 6.244, 0.918], [0.458, 9.812, 7.936], [10.049, 10.673, 9.545], [0.882, 6.343, 4.326], [10.49, 10.484, 0.78], [7.766, 10.559, 8.92], [6.676, 5.642, 2.911], [8.383, 6.108, 0.695], [3.15, 10.589, 9.294], [10.393, 8.524, 5.468], [7.294, 10.362, 0.802], [4.655, 0.845, 6.628], [2.593, 5.189, 5.388], [1.84, 7.39, 2.493], [7.285, 8.015, 10.045], [9.073, 10.064, 3.356], [0.803, 3.682, 0.453], [6.721, 9.761, 3.628]]}}, "structure_relaxed_by_dft": {"cubic_cell_side_angstrom": 11.155, "positions_angstrom": {"N": [[5.911, 7.296, 9.214], [8.941, 7.923, 6.113], [10.713, 5.968, 7.979], [1.038, 1.214, 5.846], [8.8, 3.071, 4.238], [8.789, 5.077, 6.036], [5.199, 2.603, 9.806], [7.607, 4.884, 1.653], [9.827, 1.067, 7.173], [0.5, 7.378, 5.648], [6.99, 4.722, 8.737], [8.936, 10.281, 1.607], [7.038, 9.612, 7.623], [9.248, 2.233, 1.698], [0.205, 6.962, 10.473], [4.687, 4.964, 7.962], [1.045, 8.205, 8.25], [8.64, 7.708, 8.967], [7.234, 9.689, 10.35], [9.082, 5.493, 10.401], [6.798, 6.871, 6.769], [1.827, 10.884, 8.169], [2.232, 5.774, 7.001], [0.291, 2.594, 3.537], [10.134, 1.277, 9.904], [7.809, 3.024, 10.688], [9.989, 8.594, 3.764], [9.748, 6.751, 1.515], [9.83, 0.345, 4.155], [4.26, 9.369, 8.645], [0.911, 2.508, 8.324], [10.483, 5.686, 3.849], [6.615, 0.74, 0.452], [7.133, 0.994, 8.743], [10.953, 9.901, 6.298], [4.144, 5.603, 4.647], [7.888, 6.55, 3.853], [3.073, 6.745, 9.452], [9.477, 3.578, 8.425], [3.463, 1.776, 7.587], [5.421, 6.793, 2.457], [4.39, 8.379, 0.159], [2.484, 3.477, 5.139], [10.961, 3.893, 5.913], [7.158, 7.292, 0.426], [6.328, 9.462, 1.92]], "Si": [[10.6, 0.382, 5.857], [8.027, 6.523, 5.606], [2.837, 0.444, 2.27], [5.73, 7.982, 1.237], [5.34, 4.259, 4.301], [6.074, 1.713, 1.788], [10.444, 1.746, 0.405], [7.888, 8.136, 7.41], [5.684, 3.619, 8.437], [2.792, 9.274, 0.067], [6.663, 1.896, 7.241], [1.639, 7.704, 9.827], [1.623, 2.504, 2.32], [8.359, 4.18, 9.563], [5.278, 9.808, 7.281], [4.837, 9.103, 4.915], [4.391, 7.902, 9.631], [1.391, 9.685, 1.91], [9.99, 6.619, 9.411], [6.1, 6.022, 8.093], [10.344, 2.095, 8.393], [0.868, 6.835, 7.207], [3.064, 5.305, 8.454], [1.921, 3.363, 9.513], [6.696, 1.778, 10.213], [9.758, 4.417, 4.775], [4.111, 7.04, 3.589], [7.822, 3.199, 1.259], [6.263, 0.937, 3.887], [7.286, 2.682, 5.087], [10.017, 4.614, 7.188], [4.081, 0.338, 4.434], [9.501, 6.97, 3.2], [1.789, 1.306, 7.422], [0.903, 2.79, 5.183], [3.698, 1.798, 9.39], [9.807, 1.951, 3.34], [3.477, 2.817, 3.842], [0.204, 6.231, 0.913], [0.474, 9.813, 7.939], [10.058, 10.687, 9.498], [0.882, 6.352, 4.32], [10.502, 10.504, 0.767], [7.793, 10.561, 8.899], [6.677, 5.64, 2.93], [8.375, 6.102, 0.691], [3.166, 10.604, 9.314], [10.404, 8.522, 5.469], [7.33, 10.329, 0.789], [4.638, 0.869, 6.658], [2.59, 5.187, 5.398], [1.836, 7.39, 2.48], [7.28, 8.004, 10.037], [9.081, 10.06, 3.362], [0.758, 3.714, 0.451], [6.744, 9.789, 3.609]]}}, "run_times": ["melt and quenches on learned NEPs in LAMMPS, and an anneal on PET-MAD-S 1.6, 6 runs (98 to 102 atoms): 5,178 to 5,794 s each on 4 vCPUs (AMD EPYC).", "r²SCAN+rVV10 relaxation in VASP, 6 runs (98 to 102 atoms): 382 to 830 s each on 16 vCPUs (AMD EPYC, Intel Xeon).", "r²SCAN response to a field in VASP, 3 runs (98 to 102 atoms): 2,168 to 5,906 s each on 16 vCPUs (AMD EPYC).", "r²SCAN+rVV10 force constants in VASP, 2 runs (98 to 102 atoms): 495 to 640 s each on 16 vCPUs (AMD EPYC).", "r²SCAN+rVV10 elastic constants in VASP, 6 runs (98 to 102 atoms): 745 to 1,150 s each on 16 vCPUs (AMD EPYC, Intel Xeon).", "HSE06 levels in VASP, 4 runs (98 to 102 atoms): 77 to 138 s each on 16 vCPUs (AMD EPYC, Intel Xeon).", "r²SCAN optical spectrum in VASP, 4 runs (98 to 102 atoms): 387 to 855 s each on 16 vCPUs (AMD EPYC).", "r²SCAN response to a field in VASP, with no result: 110 s on 16 vCPUs (AMD EPYC).", "r²SCAN response to a field in VASP (again, by damped steps, as the Born charges had missed their sum rule), with no result: 4,696 s on 16 vCPUs (AMD EPYC).", "r²SCAN response to a field in VASP (again, by damped steps, as the Born charges had missed their sum rule) (102 atoms): 3,271 s on 16 vCPUs (AMD EPYC)."]}